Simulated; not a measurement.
{"formula": "CsPaUO6", "space_group": "Imma", "property": "Bader charges", "method": {"name": "r²SCAN, with Bader's analysis of the density", "program": "our DFT code", "known_error": "In our tests on over 100 crystals, our DFT code's and VASP's mean charges of an element differed by 0.01 e in the median, and by about 0.3 e at most, in perchlorates, where our DFT code's match a calculation with all the electrons."}, "notes": ["Sites are numbered by element in the order of the structure's list, and are given only where an element's atoms differ by 0.05 e or more.", "A Bader charge is not an oxidation state: in a salt it's usually smaller, and in an alloy it also counts how the atoms share the space.", "Our own script averages the atoms' charges, and gives any maximum of the density on a bond between two like atoms of a non-metal or metalloid to those atoms.", "The values leave out spin–orbit coupling.", "The remaining notes are on the crystal's structure and ground state.", "Few compounds of Pa have been made, so a missing competing phase is likelier than usual.", "Where empty 5f levels set the gap, that in r²SCAN can be far narrower than a hybrid functional's, and we haven't tested it against measurement.", "With spin–orbit coupling a gap in r²SCAN is usually too narrow, so it needn't be nearer the real one than the gap without."], "structure": {"cell": {"a": 7.961, "b": 8.008, "c": 11.267}, "sites": [["Cs", "4e", 0, 0.25, 0.6259], ["Pa", "4c", 0.25, 0.25, 0.25], ["U", "4a", 0, 0, 0], ["O", "4e", 0, 0.25, 0.319], ["O", "4e", 0, 0.25, 0.9403], ["O", "16j", 0.184, 0.0539, 0.1228]], "relaxed_in": "r²SCAN", "starting_structure": "a calculated one from the Alexandria database"}, "values": {"mean_charges_e": {"Cs": 0.93, "Pa": 3.01, "U": 3.03, "O": -1.16}, "charges_of_unlike_sites_e": {"O1": -1.22, "O2": -1.12, "O3": -1.16}, "mean_basin_volumes_Å3": {"Cs": 42.3, "Pa": 15.9, "U": 14.3, "O": 17.5}}, "ground_state": {"method": "r²SCAN", "program": "our DFT code", "energy_above_hull_meV_per_atom": 7, "magnetic_order": "none"}, "run_times": {"this_property": ["Our DFT code, r²SCAN single point with Bader charges (18 atoms, 5×5×5 k-mesh): 1.7 min on 4 vCPUs (Intel Xeon)."]}}